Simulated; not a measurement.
{"formula": "CaLaC4", "space_group": "C2/m", "property": "electric field gradients and quadrupole couplings", "method": {"name": "r²SCAN", "program": "dft", "known_error": "In our tests on 74 crystals, 83 quadrupole couplings of various elements lay typically 10% from the measured ones, and within 25% four times in five, though small ones can be far off."}, "notes": ["The gradients are for atoms at rest. Vzz is the tensor's principal value of largest size. A coupling is the size of eQVzz/h, for the isotope's tabulated quadrupole moment Q (Stone, IAEA, INDC(NDS)-0833, 2021). A site's number counts its element's sites in the structure's order."], "caution": "Some of these results are doubtful; see the notes after them.", "structure": {"cell": {"a": 7.573, "b": 3.92, "c": 7.541, "beta": 117.96}, "sites": [["Ca", "2a", 0, 0, 0], ["La", "2d", 0, 0.5, 0.5], ["C", "4i", 0.1971, 0, 0.8041], ["C", "4i", 0.2963, 0, 0.7069]], "relaxed_in": "r²SCAN", "starting_structure": "a calculated one, made by putting other elements into a structure from the Materials Project or the Crystallography Open Database and relaxing it with the learned potential PET-OMat"}, "values": {"sites": {"Ca": {"Vzz_1e21_V_per_m2": -4.96, "asymmetry": 0.05, "isotope": "43Ca", "quadrupole_coupling_size_MHz": 4.89, "highest_NQR_line_MHz": 1.05}, "La": {"Vzz_1e21_V_per_m2": -13.1, "asymmetry": 0.01, "Vzz_axis": "towards a neighbouring C", "isotope": "139La", "quadrupole_coupling_size_MHz": 65.0, "highest_NQR_line_MHz": 13.9}, "C1": {"Vzz_1e21_V_per_m2": -6.82, "asymmetry": 0.01}, "C2": {"Vzz_1e21_V_per_m2": -6.41, "asymmetry": 0.01}}}, "ground_state": {"method": "r²SCAN", "program": "dft", "energy_above_hull_meV_per_atom": 70, "magnetic_order": "none"}, "notes_on_the_results": {"notes": ["At Ca, C1 and C2, a coarser mesh of k-points may change the gradient by up to a quarter, or by 0.04 × 10²¹ V/m² where it is small."]}, "run_times": {"this_property": ["r²SCAN single point with electric field gradients, 2 runs (6 atoms): 9 s (1,944 k-points) and 18 s (4,096 k-points) on 16 vCPUs (AMD EPYC)."]}}